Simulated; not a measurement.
{"formula": "RbNdGeS4", "space_group": "P2_1/m", "property": "effective masses", "method": {"name": "r²SCAN+rVV10 without spin–orbit coupling or phonons, as the bare bands' conductivity masses, averaged over each edge's carriers at 300 K", "program": "Our DFT code and BoltzTraP2 26.3.1", "known_error": "We have no test with 4f electrons in the core, and in our tests against HSE06 with spin–orbit coupling, r²SCAN's mean masses were 8% off for the electrons of 12 semiconductors and 13% off for the holes of nine, which were mostly too light."}, "notes": ["A carrier's mass is the harmonic mean over directions.", "The distance to the next band is the least at one k-point, among the states within 0.1 eV of the edge.", "Real 4f levels, which are left out, can lie within the gap, and then take the place of a band edge.", "Coordinates of k are in the reciprocal axes of the conventional cell.", "The remaining notes are on the crystal's structure and ground state.", "Nd is calculated as trivalent, with its 4f electrons held in the core, so their moment and levels are left out. Its PAW file is pslibrary's, regenerated with an added f projector that was set by agreement with VASP.", "The gap in r²SCAN+rVV10 is usually too narrow, but the 4f levels that are left out, above all Pr's and Tb's, can really lie inside a wide gap, and make the real one narrower still."], "values": {"electron_mass_mₑ": 0.9, "electron_masses_by_direction_mₑ": {"along b": 0.48, "at 3° from a": 0.84, "at 3° from the normal to the ab plane": 15}, "electron_density_of_states_mass_mₑ": 1.8, "effective_density_of_conduction_states_at_300_K_per_cm3": 5.9e+19, "conduction_bottom_at": "zone-boundary point k = (0.5, 0, 0)", "distance_to_the_next_conduction_band_eV": 0.43, "hole_mass_mₑ": 0.9, "hole_masses_by_direction_mₑ": {"along b": 0.33, "at 5° from a": 4.4, "at 5° from the normal to the ab plane": 12}, "hole_density_of_states_mass_mₑ": 2.1, "effective_density_of_valence_states_at_300_K_per_cm3": 7.5e+19, "valence_top_at": "Γ", "distance_to_the_next_valence_band_eV": 0.2}, "structure": {"cell": {"a": 6.56, "b": 6.664, "c": 8.947, "beta": 108.23}, "sites": [["Rb", "2e", 0.2338, 0.25, 0.4367], ["Nd", "2e", 0.2693, 0.25, 0.9482], ["Ge", "2e", 0.7148, 0.25, 0.8207], ["S", "2e", 0.9146, 0.25, 0.071], ["S", "2e", 0.9112, 0.25, 0.664], ["S", "4f", 0.4907, 0.5068, 0.7848]], "relaxed_in": "r²SCAN+rVV10", "starting_structure": "a calculated one from the Alexandria database"}, "ground_state": {"method": "r²SCAN+rVV10", "program": "our DFT code", "energy_above_hull_meV_per_atom": 0, "magnetic_order_without_4f_moments": "none"}, "run_times": {"this_property": ["Our DFT code, r²SCAN+rVV10 single point with band energies, 5 runs (14 atoms, 24 k-points): from 4 s (bands at 53 k-points) to 38 s (bands at 320 k-points) on 16 vCPUs, summing to 1.7 min.", "Our DFT code, r²SCAN+rVV10 single point with band energies (14 atoms, 24 k-points, bands at 1 k-point): 16 s on 4 vCPUs (Intel Xeon).", "BoltzTraP2, band interpolation and Boltzmann transport (14 atoms, 5 bands, 474 irreducible k-points): 5 s on 4 vCPUs (Intel Xeon).", "Together these used 28 vCPU-minutes."]}}